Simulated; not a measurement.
{"film": "amorphous In–Ga–Zn oxide (In:Ga:Zn = 2:1:2)", "defect": "one added H", "series": "Added H atoms in amorphous In–Ga–Zn oxide (In:Ga:Zn = 2:1:2), from site to site", "method": "Plane-wave PAW DFT in our DFT code, at the one k-point (¼, ¼, ¼) and at the film's own fixed lattice. r²SCAN found the structures, with the middle of a smooth cutoff at 330 eV in the searches and then at 540 eV. HSE06, DD-PBE0 and HISS are single points at those structures, at 510 eV. DD-PBE0 has 1/ε∞ = 0.265 of exact exchange, by the film's calculated ε∞, and HISS is a double range-separated hybrid. An even number of electrons was relaxed without spin, and then tested for a lower magnetic state in r²SCAN, but in the hybrids only at saddles with a narrow gap. \"HSE06, relaxed\" is no single point, but has each structure converged again in HSE06. At each charge DFT relaxed starting structures about the site, and for a full shell that stayed there a learned potential proposed more. The lowest form at the site was taken, which needn't be the lowest in the cell. Where hops were searched, it then settled, step by step, into any lower minimum that it reaches with its electrons kept, either over less than 0.2 eV or, if that minimum is no hop away, by a way no higher than its lowest hop. Values are for the settled form unless they say otherwise. H was searched throughout one sphere, of radius 3.5 Å about an O, so its forms lie at different places. At +1 it's a hydroxyl. At −1 it was searched as H⁻ on metal, and separately as a hydroxyl beside two electrons that metals trap within 4.2 Å of the H, and a level takes the lower of those in each method unless it says otherwise. That second search mostly began by drawing two metals together as the O between them made way. It had no learned potential, hops or settling, so how fast its form arises is unknown, and charge 0 wasn't started from it. A formation energy has the Fermi level at the conduction edge, counts O from ½O₂ and H from ½H₂ at rest, and has Kumagai and Oba's correction for a charge's images. A level (q/q′) is the Fermi level at which those charges tie. Levels are counted from the same method's conduction edge in the perfect cell, with its atoms at rest, so a negative one is in the gap and a positive one in the band. That edge is at Γ, from a 2×2×2 mesh. Electrons that spread over more than a quarter of the atoms are the band's, and give no value. Atoms' shares and charges, lengths and harmonic wavenumbers are r²SCAN's. A free energy adds the ideal gas and three modes for each atom that comes or goes, and no other change in the film's vibrations or edges. To see whether the glass itself had relaxed, each full shell's form was undone, with any missing O put back in the best of up to 25 holes. A form one hop away wasn't, and may include such a gain. It's the end of one of the lowest few hops, and others may end lower. In, Ga and Zn count as bonded to O within 2.65, 2.35 and 2.5 Å, and to H within 2.45, 2.2 and 2.25. A bond to O is broken or made if it passes that by 0.15 Å on both sides. Coordinates are in Å from the O, the vacant site, the H or the middle of two H.", "film's_making": "The film is modelled by 7 cubic, periodic and stoichiometric cells of 161 atoms, with no surface and no hydrogen of their own. A learned potential cooled each from a melt, at 10 K/ps from 1,900 to 700 K, at no pressure. 1 more of this film's cells was dropped for beginning to crystallise. r²SCAN relaxed the cells to zero pressure, though a cube keeps a shear stress of about 1 GPa, and aged them: it put a vacancy (neutral, and +2) or a proton at each O, or a hydride beside each metal atom, relaxed, undid that and relaxed again, and kept any form that was over 0.04 eV lower with no O–O or metal–metal bond. A wider search can still find lower ones. A sputtered or ALD film isn't made so, and its structure may differ.", "known_errors": "At 34 sites r²SCAN's search was repeated with twice the effort and another seed. Of their 60 forms, 49 kept their energy within 0.05 eV. Seven came out lower, by up to 0.4 eV (about 30% of r²SCAN's gap), and four higher, by up to 0.75. Forms in five compositions were relaxed again in cells eight times as large, in r²SCAN at the lower cutoff and with no new search. Some bare vacancies then gave their electrons to the band, and fell by 0.4 to 1.5 eV (30% of r²SCAN's gap or more), so the small cell can hold forms that a film wouldn't. They were all three neutral ones whose filled level lay within 0.3 eV of the conduction edge, three of 13 from there to 0.7, and seven of nine at +1 within 0.6, but none of 13 deeper forms. With electrons kept at the defect, 39 levels moved by 0.05 eV (root mean square; 4% of that gap), and 81 formation energies by 0.06, but 20 others, in which more than five atoms move over 0.5 Å, by 0.18 (15%). At the same structures, 16 r²SCAN levels differed in VASP by 0.04 eV, and 40 formation energies by 0.07 (root mean squares; 3 and 5% of the gap). From each method's conduction edge, 29 levels lay on average 0.57 eV higher in r²SCAN than in the RPA with G₀W₀'s edge, and 0.40 higher in HSE06 (19 and 14% of G₀W₀'s gap). DD-PBE0's and HISS's differed from the RPA's by 2 and 5% of it (root mean squares), though their gaps are 17% wider. Those tests were made before the hydroxyl was searched at −1. With about twice the starts its energy stayed within 0.05 eV at 17 of 24 sites, fell at six, by up to 0.3 eV (about 25% of r²SCAN's gap), and rose at one, by 0.4. A site then also starts from the whole cell's other minima, which lowered about one in eight, by a median of 0.3 eV and up to 1.2. Others may be missed by as much. In cells eight times as large, 20 forms with two electrons trapped beside one H were relaxed again too. Five of the nine whose filled level lay over r²SCAN's conduction edge or within 0.3 eV of it gave them to the band, but none of 11 deeper ones. With their electrons kept, their levels moved by 0.05 eV (root mean square; 3% of r²SCAN's gap). With the hydroxyl, 13 r²SCAN levels differed in VASP by 0.02 eV (2% of the gap), and 11 lay on average 0.57 eV over the RPA's, HSE06's 0.36 over, DD-PBE0's 0.04 under and HISS's 0.06 over (19, 12, 1 and 2% of G₀W₀'s gap). The correction for images puts its whole charge at the H, which by a model of two point charges lowers its level by about 0.02 eV.", "lab_check": "We found no measured thermodynamic level or formation energy of this defect in an amorphous film, so those and their trends with composition are unchecked. r²SCAN and HSE06 make H a shallow donor in crystalline ZnO, In₂O₃ and β-Ga₂O₃, as H or muonium is observed to be, while DD-PBE0 and HISS put its (+1/−1) level 0.3 eV under β-Ga₂O₃'s conduction edge. In dense amorphous InGaZnO₄ each method makes the lowest H⁺ stabler than the lowest H⁻ up to the conduction edge, in all eight cells, and in HSE06 no neutral atom was stable at any of 58 sites, as measured carriers and muons imply. A hydroxyl beside two trapped electrons, which was searched after that check, is stabler than the cell's lowest H⁺ at the edge in one of them in DD-PBE0 and HISS, and in none in r²SCAN or HSE06. With no bar set, H⁻'s filled level there (at the 50 or so sites where it stood out from the valence band) was on average 27% shallower in HSE06 than a measured state that grows with H but may be OH's, and 3 to 6% deeper in HISS and DD-PBE0. Five of hydrogen's harmonic wavenumbers in crystalline ZnO and In₂O₃ were 5.3% from measured ones in r²SCAN (root mean square, with the stretches' anharmonicity taken out), which just misses our bar of 5%. HSE06's gap of amorphous InGaZnO₄ is 21% under measured ones, and DD-PBE0's and HISS's are 8 to 9% over.", "cell": {"atoms": "In28 Ga14 Zn28 O91", "side_Å": 12.69, "film's_density_g/cm³": 6.03}, "site": "cell 7, site 113, an O that was chosen at random, apart from its cell's others", "cell's_gap_eV": {"r²SCAN": 1.11, "HSE06": 2.23, "DD-PBE0": 3.07, "HISS": 3.14, "HSE06, relaxed": 2.27}, "calculated_static_permittivity_in_the_correction": 13.2, "charges": [{"charge": "+1", "starting_structures": "56, of which 10 went to another place or bonding", "hydrogen_is": "a hydroxyl", "hydrogen": [{"nearest_O_Å": 0.975, "next_O_Å": 2.15, "between_those_O_Å": 2.99, "nearest_O's_metals": "Ga at 1.86 Å (4 O), Zn at 2.00 Å (4 O)", "Bader_charge_e": 0.61}], "from_the_chosen_site_Å": 1.47, "film's_change": {"furthest_move": "O by 0.71 Å", "move_over_0.5_Å": "2 O and 1 In", "bonds_broken": "1 In–O and 1 Zn–O", "bonds_made": "1 In–O"}, "atoms_within_3.5_Å_xyz": "H 0.00 0.00 0.00; O 0.43 -0.51 -0.70; O -1.39 1.60 0.36; Ga 2.28 -0.54 -0.51; Zn -0.42 0.11 -2.40; O -1.20 -2.21 1.24; Ga -2.80 0.68 -0.41; Zn 0.87 -2.28 1.66; O -2.25 -0.15 -1.92; O 2.81 1.10 0.14; O 0.89 1.05 2.69; O 2.67 -1.43 1.06; In -0.42 3.24 -0.70; O -0.47 2.08 -2.59", "H's_wavenumbers_cm⁻¹": [3581, 1023, 661], "formation_energy_eV": {"r²SCAN": -1.05, "HSE06": -0.93, "DD-PBE0": -0.59, "HISS": -0.66, "HSE06, relaxed": -0.89}, "of_which_the_images'_correction_in_r²SCAN_eV": 0.1, "to_add_for_a_free_energy_eV": {"for its H, against 0.05 bar of H₂": {"100 °C": 0.44}}}, {"charge": "0", "searched_without": "any start from the hydroxyl beside trapped electrons, which with one electron may be a form too, and the lowest", "starting_structures": "2, of which 1 gave electrons to the conduction band", "hydrogen_is": "H on metal", "hydrogen": [{"nearest_O_Å": 2.151, "its_metals": "Zn at 1.68 Å (4 O), Ga at 1.99 Å (4 O)", "Bader_charge_e": -0.18}], "from_the_chosen_site_Å": 2.23, "film's_change": {"furthest_move": "Zn by 0.32 Å", "bonds_made": "1 Zn–O"}, "formation_energy_eV": {"r²SCAN": 1.98, "HSE06": 2.33, "DD-PBE0": 2.36, "HISS": 2.53}}, {"charge": "−1", "searched_as": "H⁻ on metal", "starting_structures": "45, of which 5 went to another place or bonding and 3 gave electrons to the conduction band", "hydrogen_is": "H on metal", "hydrogen": [{"nearest_O_Å": 2.373, "its_metals": "Zn at 1.60 Å (3 O), Ga at 1.77 Å (4 O)", "Bader_charge_e": -0.46}], "from_the_chosen_site_Å": 2.1, "film's_change": {"furthest_move": "O by 0.66 Å", "move_over_0.5_Å": "1 O", "bonds_broken": "1 Zn–O", "bonds_made": "1 Zn–O"}, "atoms_within_3.5_Å_xyz": "H 0.00 0.00 0.00; Zn -1.40 -0.39 -0.68; Ga 0.86 -1.18 1.01; O 1.59 0.49 1.69; O 1.85 -1.71 -0.53; O -1.74 1.60 -1.08; O -0.72 -2.14 1.30; O -0.85 -1.24 -2.33; In 1.15 -0.97 -2.34; O 0.48 2.92 0.29; O 1.32 1.09 -2.48; In 0.07 2.54 -1.74; In -1.63 2.71 0.84; O -3.23 -0.73 -0.29; Ga 1.30 2.31 2.03; O -2.61 1.15 1.92", "H's_wavenumbers_cm⁻¹": [1738, 1088, 584], "highest_filled_Kohn–Sham_level_with_over_8%_on_H,_where_near_or_over_the_valence_edge_eV": {"r²SCAN": -0.91, "HSE06": -1.86, "DD-PBE0": -2.68, "HISS": -2.67, "HSE06, relaxed": -1.95}, "formation_energy_eV": {"r²SCAN": 1.12, "HSE06": 0.95, "DD-PBE0": 0.58, "HISS": 0.52, "HSE06, relaxed": 0.91}, "of_which_the_images'_correction_in_r²SCAN_eV": 0.12, "to_add_for_a_free_energy_eV": {"for its H, against 0.05 bar of H₂": {"100 °C": 0.33, "250 °C": 0.45}}}, {"charge": "−1", "searched_as": "a hydroxyl beside two trapped electrons", "starting_structures": "98, of which 65 gave electrons to the conduction band, 1 went to another place or bonding and 1 trapped their charge elsewhere in the film", "hydrogen_is": "a hydroxyl", "hydrogen": [{"nearest_O_Å": 0.978, "next_O_Å": 2.03, "between_those_O_Å": 2.72, "nearest_O's_metals": "Zn at 1.98 Å (4 O), In at 2.31 Å (5 O), In at 2.49 Å (5 O)", "Bader_charge_e": 0.57}], "trapped_electrons": {"of_the_highest_filled_level": "In with 3 O has 27% (and gains 0.77 e), In with 5 O has 10% (and gains 0.26 e)", "closest_of_those_metals": "In–In at 2.89 Å, against 3.26 in the perfect film"}, "from_the_chosen_site_Å": 3.07, "film's_change": {"furthest_move": "O by 1.14 Å", "move_over_0.5_Å": "2 O, 1 In and 1 Zn", "bonds_broken": "2 In–O", "bonds_made": "2 In–O and 1 Zn–O"}, "atoms_within_3.5_Å_xyz": "H 0.00 0.00 0.00; O 0.86 -0.41 -0.25; O -0.55 1.93 -0.28; Zn 1.30 -1.61 1.26; In 1.48 1.99 -0.46; O -0.68 -1.85 1.59; O -2.57 -0.12 -0.77; Zn -1.84 -1.95 -0.06; In 0.80 -1.64 -2.20; O -0.02 0.33 -2.97; In -1.59 1.57 -2.06; O 2.29 1.53 1.42; Zn -1.15 2.48 1.48; O -0.34 1.44 2.93; O -1.13 -2.53 -1.77", "H's_wavenumbers_cm⁻¹": [3521, 870, 854], "trapped_electrons'_Kohn–Sham_level_eV": {"r²SCAN": -0.2, "HSE06": -0.79, "DD-PBE0": -1.55, "HISS": -1.29, "HSE06, relaxed": -0.88}, "formation_energy_eV": {"r²SCAN": 0.97, "HSE06": 0.73, "DD-PBE0": 0.37, "HISS": 0.45, "HSE06, relaxed": 0.69}, "of_which_the_images'_correction_in_r²SCAN_eV": 0.09, "to_add_for_a_free_energy_eV": {"for its H, against 0.05 bar of H₂": {"100 °C": 0.44}}, "relaxed_at_+1,_in_r²SCAN_at_the_lower_cutoff": {"over_the_form_given_at_+1_eV": 0.54, "film's_furthest_atom_from_its_first_place_Å": 0.68}}], "level_(+1/−1)_from_the_conduction_edge_eV": {"r²SCAN": 1.01, "HSE06": 0.83, "DD-PBE0": 0.48, "HISS": 0.55, "HSE06, relaxed": 0.79}, "that_level_with_each_form_at_−1_eV": {"searched as H⁻ on metal": {"r²SCAN": 1.09, "HSE06": 0.94, "DD-PBE0": 0.59, "HISS": 0.59, "HSE06, relaxed": 0.9}, "searched as a hydroxyl beside two trapped electrons": {"r²SCAN": 1.01, "HSE06": 0.83, "DD-PBE0": 0.48, "HISS": 0.55, "HSE06, relaxed": 0.79}}, "stable_charge_at_the_conduction_edge,_before_any_hop": {"r²SCAN": "+1", "HSE06": "+1", "DD-PBE0": "+1", "HISS": "+1", "HSE06, relaxed": "+1"}, "those_methods_agree_on_it": true, "notes": ["At charge 0, in relaxed HSE06, the electrons lie in the conduction band, so there is no value.", "At charge 0, the program warns of gap_may_close in relaxed HSE06.", "At charge 0, relaxing in HSE06 led to another structure, with a move of 1.6 Å, so that has no value.", "In the second form at −1, in r²SCAN, the highest filled level lies over the conduction edge or within 0.3 eV of it, so in a larger cell the band may take its electrons."], "note_on_the_runs": "A run of rough relaxations has up to four, with the time of all and the steps of the longest.", "run_times": ["rough r²SCAN relaxations of a search, in our DFT code, 31 runs (161 to 162 atoms): 70 to 686 s each on 8 vCPUs (AMD EPYC, Intel Xeon).", "relaxations with a learned potential, and not DFT, 2 runs (162 atoms): 8 s each on one shared H100.", "r²SCAN relaxation and single point, in our DFT code, 6 runs (161 to 162 atoms): 144 to 298 s each on 8 vCPUs (AMD EPYC, Intel Xeon).", "single points in HSE06, DD-PBE0, HISS, with the search for lower states, in our DFT code, 4 runs (161 to 162 atoms): 35 to 150 s each on one H200.", "HSE06 relaxation and single point, in our DFT code, 4 runs (161 to 162 atoms): 20 to 54 s each on one H200.", "r²SCAN force constants by finite differences, in our DFT code, 3 runs (162 atoms): 306 to 658 s each on 8 vCPUs (AMD EPYC, Intel Xeon).", "the molecule H₂ in each method, in our DFT code (2 atoms): 104 s on one H200.", "rough r²SCAN relaxations of a search, in our DFT code, 27 runs (161 to 162 atoms): 197 to 1,538 s each on 4 vCPUs (AMD EPYC, Intel Xeon).", "single points in HSE06, DD-PBE0, HISS, with the search for lower states, in our DFT code (162 atoms): 44 s on one H100.", "HSE06 relaxation and single point, in our DFT code (162 atoms): 27 s on one H100.", "rough r²SCAN relaxations of a search, in our DFT code (161 atoms): 15 s on one H100.", "r²SCAN relaxation and single point, in our DFT code (161 atoms): 20 s on one H200.", "single points in r²SCAN, HSE06, DD-PBE0, HISS, with the search for lower states, in our DFT code (161 atoms): 128 s on one H200.", "single points in HSE06, with the search for lower states, in our DFT code (161 atoms): 36 s on one H200."]}